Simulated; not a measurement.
{"formula": "Y4Sn2C", "space_group": "I4/mmm", "property": "band gap", "method": {"name": "HSE06, without phonons or spin–orbit coupling, but for the values that name the coupling", "program": "dft", "known_error": "In our tests HSE06 closed several narrow gaps, of up to 0.3 eV, and an optical one of 0.75 eV. A zero can also be false where the real crystal has a lower symmetry."}, "structure": {"cell": {"a": 4.791, "c": 15.937}, "sites": [["Y", "4c", 0, 0.5, 0], ["Y", "4e", 0, 0, 0.16], ["Sn", "4e", 0, 0, 0.3595], ["C", "2a", 0, 0, 0]], "relaxed_in": "r²SCAN", "starting_structure": "a calculated one from the Open Quantum Materials Database"}, "values": {"band_gap_eV": 0.0, "band_gap_with_spin_orbit_eV": 0.0}, "ground_state": {"method": "r²SCAN", "program": "dft", "energy_above_hull_meV_per_atom": 0, "band_gap_eV": 0.0, "band_gap_with_spin_orbit_eV": 0.0, "magnetic_order": "none"}, "notes_on_the_results": {"notes": ["The valence and conduction bands overlap, by at least 0.32 eV.", "When HSE06 is made self-consistent with spin–orbit coupling, any gap is still under 0.05 eV."]}, "run_times": {"this_property": ["HSE06 single point with band energies (7 atoms, 147 k-points, bands at 6 k-points): 25 s on 16 vCPUs (Intel Xeon).", "HSE06+SOC single point with band energies (7 atoms, 147 k-points, bands at 3 k-points): 3.8 min on 16 vCPUs (AMD EPYC).", "Together these used 67 vCPU-minutes."]}}